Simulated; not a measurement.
{"formula": "K3HgF6", "space_group": "P2_1/c", "property": "magnetic ordering temperature, exchange couplings and magnons", "method": {"name": "r²SCAN fit to collinear orders' energies, with a classical Monte Carlo", "program": "The DFT code and UppASD 6.0.2", "known_error": "Our tests had too few crystals with such spins to give its error."}, "notes": ["These values belong to the calculated collinear order, which may well not be the real one, and another order would have others.", "The couplings are from the energies of collinear orders, with the relaxed crystal held. 17 runs were made, in cells of up to 40 atoms. The k-meshes have 30 to 60 points.", "The model leaves out anisotropy, which can hold a collinear order against a small gain.", "The Curie–Weiss temperature is much rougher than an ordering temperature, and can have the wrong sign where couplings compete.", "A coupling's neighbours are the number of such pairs that an atom of its first site has, on average.", "With the same couplings, quantum spins S would have mean-field and Curie–Weiss temperatures (S + 1)/S times as large as these classical ones.", "The values leave out spin–orbit coupling.", "The remaining notes are on the crystal's structure and ground state.", "r²SCAN can choose the wrong magnetic order, or give one to a crystal that really has none."], "caution": "Some of these results are doubtful; see the notes after them.", "values": {"curie_temperature_K": null, "mean_field_temperature_K": null, "curie_weiss_temperature_K": 0.08, "model_keeps_the_order": false, "magnon_bandwidth_meV": null, "mean_spins_with_what_they_induce_μB": {"Hg": 1.0}, "chief_couplings": [{"pair": "Hg–Hg", "distance_Å": 6.25, "neighbours": 4, "J_meV": 0.06}, {"pair": "Hg–Hg", "distance_Å": 6.29, "neighbours": 2, "J_meV": 0.0}, {"pair": "Hg–Hg", "distance_Å": 6.42, "neighbours": 4, "J_meV": 0.0}, {"pair": "Hg–Hg", "distance_Å": 6.66, "neighbours": 2, "J_meV": 0.0}, {"pair": "Hg–Hg", "distance_Å": 8.75, "neighbours": 2, "J_meV": -0.03}, {"pair": "Hg–Hg", "distance_Å": 9.16, "neighbours": 2, "J_meV": -0.08}]}, "structure": {"cell": {"a": 6.287, "b": 6.658, "c": 10.574, "beta": 124.18}, "sites": [["K", "2a", 0, 0, 0], ["K", "4e", 0.2145, 0.0584, 0.7419], ["Hg", "2d", 0.5, 0, 0.5], ["F", "4e", 0.1898, 0.1764, 0.4618], ["F", "4e", 0.2195, 0.7239, 0.4108], ["F", "4e", 0.4023, 0.0667, 0.2802]], "relaxed_in": "r²SCAN", "starting_structure": "a calculated one from the Alexandria database"}, "ground_state": {"method": "r²SCAN", "program": "dft", "energy_above_hull_meV_per_atom": 2, "magnetic_order": "ferromagnetic", "kind_of_order_is_decided_in_this_method": false}, "notes_on_the_results": {"notes": ["No d or f shell in it has a moment of over 0.25 μB, so the model takes the atoms with the largest moments for its spins. Such moments needn't act as rigid spins, so its temperatures may be far off.", "They are fitted to E = −Σ J e·e over pairs of unit vectors, so a positive J favours parallel spins. There are 6 couplings, out to 9.2 Å, which take in those of longer bonds. The fit has no separate term for one bond within that reach, at 9.16 Å, so its coupling is either missing or taken in by others. The fit misses the energies by 0.00 meV per spin, where those energies span 0.47 meV per spin. One of the orders lies 0.22 meV per spin below the calculated order.", "All of one atom's couplings add up to: Hg +0.02 meV.", "Cooled in UppASD, the model ends in another collinear order, 0.22 meV per spin below this order. That gain is 95.5% of the cooled state's energy. In that state the Hg–Hg pairs at 8.75 Å that are parallel in this order have a mean cosine of −1.00, and the Hg–Hg pairs at 9.16 Å that are parallel in this order have a mean cosine of −1.00.", "In a classical Monte Carlo (UppASD) the cooled state orders at 1.4 K, against 1.8 K in mean field. Since that state isn't the collinear order that was calculated, neither of its temperatures is given as a value. The order's stiffness depends on distant couplings, which stand in for all longer ones, so the Monte Carlo's figure is rough.", "The remaining notes are on the crystal's structure and ground state.", "The magnetic order is undecided, since the lowest states are too close to rank with confidence.", "The gap depends on the order: in r²SCAN and on the same k-points, another state, with opposed spins and no net moment, has a gap that is 0.10 eV wider.", "In r²SCAN, a gap as narrow as this crystal's is often half the real one, or less."]}, "run_times": {"this_property": ["r²SCAN single point, 17 runs (spin-polarised): from 9 s (20 atoms, 60 k-points) to 51 s (40 atoms, 32 k-points) on 16 vCPUs, summing to 7.3 min.", "UppASD, classical Heisenberg Monte Carlo temperature scan with the model's ground state (2 spins and 16 couplings per cell, supercells of some thousands of spins): 22 s on 16 vCPUs (AMD EPYC).", "Together these used 2.0 vCPU-hours."]}}